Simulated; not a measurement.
{"formula": "Sr2BiAlS5", "space_group": "Cmc2_1", "property": "effective masses", "method": {"name": "r²SCAN without spin–orbit coupling or phonons, as the bare bands' conductivity masses, averaged over each edge's carriers at 300 K", "program": "The DFT code and BoltzTraP2 26.3.1", "known_error": "Without spin–orbit coupling, masses in compounds of Tl, Pb, Bi, Po or At can be far off, and in our tests on two lead chalcogenides were about four times the measured ones or more."}, "notes": ["A carrier's mass is the harmonic mean over directions.", "The distance to the next band is the least at one k-point, among the states within 0.1 eV of the edge.", "Spin–orbit coupling on its heavy atoms can change the masses markedly.", "Coordinates of k are in the reciprocal axes of the conventional cell.", "The remaining notes are on the crystal's structure and ground state.", "Without spin–orbit coupling, the gap in r²SCAN of a compound of Pb, Bi or Po can be far wider than the real one, as it is in PbTe and Bi₂Te₃.", "With spin–orbit coupling a gap in r²SCAN is usually too narrow, so it needn't be nearer the real one than the gap without."], "values": {"electron_mass_mₑ": 0.69, "electron_masses_by_direction_mₑ": {"along a": 0.26, "along b": 2.7, "along c": 5.8}, "electron_density_of_states_mass_mₑ": 2.5, "effective_density_of_conduction_states_at_300_K_per_cm3": 9.9e+19, "conduction_bottom_at": "near k = (0, 0.77, 0.21)", "distance_to_the_next_conduction_band_eV": 0.0, "hole_mass_mₑ": 1.2, "hole_masses_by_direction_mₑ": {"along a": 0.74, "along c": 1.1, "along b": 3.6}, "hole_density_of_states_mass_mₑ": 2.2, "effective_density_of_valence_states_at_300_K_per_cm3": 8.2e+19, "valence_top_at": "near k = (0.2, 1, 0)", "distance_to_the_next_valence_band_eV": 0.06}, "structure": {"cell": {"a": 3.971, "b": 17.741, "c": 12.581}, "sites": [["Sr", "4a", 0, 0.1115, 0], ["Sr", "4a", 0, 0.1262, 0.3504], ["Bi", "4a", 0, 0.2032, 0.646], ["Al", "4a", 0, 0.4505, 0.263], ["S", "4a", 0, 0.0245, 0.6716], ["S", "4a", 0, 0.2867, 0.9951], ["S", "4a", 0, 0.3271, 0.31], ["S", "4a", 0, 0.3484, 0.6729], ["S", "4a", 0, 0.4919, 0.9184]], "relaxed_in": "r²SCAN", "starting_structure": "a calculated one from the Alexandria database"}, "ground_state": {"method": "r²SCAN", "program": "dft", "energy_above_hull_meV_per_atom": 12, "magnetic_order": "none"}, "run_times": {"this_property": ["r²SCAN single point with band energies, 6 runs (18 atoms, 24 k-points): from 14 s (bands at 34 k-points) to 53 s (bands at 320 k-points) on 16 vCPUs (AMD EPYC), summing to 3.2 min.", "r²SCAN single point with band energies (18 atoms, 24 k-points, bands at 2 k-points): 17 s on 4 vCPUs (AMD EPYC).", "BoltzTraP2, band interpolation and Boltzmann transport (18 atoms, 6 bands, 469 irreducible k-points): 10 s on 4 vCPUs (AMD EPYC).", "Together these used 53 vCPU-minutes."]}}